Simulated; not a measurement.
{"formula": "Ag2MnSbS4", "space_group": "Pmn2_1", "property": "orbital make-up of the electronic states", "method": {"name": "r²SCAN, with Löwdin's projections of the states", "program": "our DFT code", "known_error": "In our tests on 61 crystals, our DFT code and VASP agreed within 0.05 eV on a centre and 1 point on a share nine times in ten, but another choice of orbitals often changes a share by 10 to 60% of itself, and typically moves a centre by 0.1 eV, or by 0.3 for an early metal's d and 0.7 for a metal's p."}, "notes": ["Our DFT code projects the states on free atoms' orbitals, made orthogonal by Löwdin's method, and our own script averages over energy, so counts and shares are approximate.", "A shell's centre is the mean energy of the middle 80% of its filled states, over all its element's atoms, and its marks are the means around their 10% and 90% points. Its count includes its share of the bonds, so a formally empty shell has one too.", "Energies are from the Fermi level, and states are counted down to −12 eV, or −17 for Sb 5s, Sb 5p and S 3p. A shell may have gaps between its marks, so its centre is a mean and needn't be a level. Weight in a distant band can pull a mark far out, and the centre too.", "Densities of states are of both spins, and are converged to about 5%, except beside narrow peaks and in dips. Those at the Fermi level are averaged over about 0.1 eV, so beside a steep edge they take in its tail.", "The rest of the states lies in shells that aren't named, such as most elements' outer s, or in no orbital, as between the atoms. Most metals' empty p shells aren't projected on, so their neighbours' counts and shares take in part of that weight.", "These states are calculated without spin–orbit coupling, which would split Sb 5p.", "The remaining notes are on the crystal's structure and ground state.", "r²SCAN can give a metal moments that are too large, or that the real one lacks, and can choose the wrong order."], "caution": "The crystal's structure or ground state is in some doubt; see the notes after the results.", "values": {"filled_shells": {"Ag 4d": {"electrons_per_atom": 9.8, "centre_eV": -3.39, "lower_mark_eV": -4.7, "upper_mark_eV": -1.6}, "Mn 3d": {"electrons_per_atom": 5.3, "centre_eV": -2.89, "lower_mark_eV": -4.6, "upper_mark_eV": -1.0}, "Sb 5s": {"electrons_per_atom": 1.7, "centre_eV": -9.47, "lower_mark_eV": -14.3, "upper_mark_eV": -1.7}, "Sb 5p": {"electrons_per_atom": 2.4, "centre_eV": null, "lower_mark_eV": null, "upper_mark_eV": -1.7}, "S 3p": {"electrons_per_atom": 4.8, "centre_eV": -3.37, "lower_mark_eV": -5.4, "upper_mark_eV": -0.8}}, "states_at_the_fermi_level_per_eV_per_atom": 0.069, "mean_states_per_eV_per_atom_in_ranges_from_the_fermi_level": {"−1.5 to 0 eV": 0.65, "−0.3 to 0 eV": 0.21, "0 to 0.3 eV": 0.11, "0 to 1.5 eV": 0.1}, "shares_at_the_fermi_level_percent": {"S 3p": 61, "Mn 3d": 13, "Ag 4d": 11, "Sb 5s": 7, "Sb 5p": 4, "the rest": 5}, "states_at_the_fermi_level_per_eV_per_atom_of_its_element": {"Ag 4d": 0.031, "Mn 3d": 0.069, "Sb 5s": 0.037, "Sb 5p": 0.02, "S 3p": 0.084}}, "structure": {"cell": {"a": 8.427, "b": 6.883, "c": 6.562}, "sites": [["Ag", "4b", 0.248, 0.1822, 0], ["Mn", "2a", 0, 0.3381, 0.4958], ["Sb", "2a", 0, 0.6991, 0.0091], ["S", "2a", 0, 0.3619, 0.1301], ["S", "2a", 0, 0.6568, 0.636], ["S", "4b", 0.2224, 0.1718, 0.614]], "relaxed_in": "r²SCAN", "starting_structure": "a calculated one from the Alexandria database"}, "ground_state": {"method": "r²SCAN", "program": "our DFT code", "energy_above_hull_meV_per_atom": 83, "magnetic_order": "ferromagnetic"}, "notes_on_the_results": {"notes": ["Part of Sb 5p lies far down, among the s bands, which pull its lower mark down to −13.3 eV, and can pull its centre too, which comes out at −5.44 eV, so neither is given as a value.", "Within 1.5 eV of the Fermi level the density of states, per eV and atom and averaged over about 0.1 eV, is highest (1.13) at −1.10 eV. It stays above half of that from −2.68 to −0.88 eV, which reaches beyond those 1.5 eV. Unaveraged, it is under 0.002, as in a gap or a very light band, from about +0.97 to +1.37 eV.", "The remaining notes are on the crystal's structure and ground state.", "The ground state's bands, in r²SCAN, touch or overlap only slightly, and that functional can close a real gap."]}, "run_times": {"this_property": ["Our DFT code, r²SCAN single point with density of states (16 atoms, 150 k-points, 800-point k-mesh for the density of states, spin-polarised): 3.5 min on 16 vCPUs (AMD EPYC)."]}}